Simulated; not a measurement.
{"formula": "BiSeI", "space_group": "Pnma", "property": "relaxed structure and ground state", "method": {"name": "rev-vdW-DF2", "program": "VASP 6.6.1", "in_general": "The crystal is relaxed with density functional theory in VASP, a plane-wave PAW code, using rev-vdW-DF2, a nonlocal van der Waals functional, with spin. DFT starts from a learned potential's guess (PET-MAD or PET-OMat) where that lies near the starting structure, and from the starting structure too where the guess goes far. A few collinear magnetic orders are tried wherever a moment survives, and the relaxation keeps the starting symmetry unless such an order lowers it. All this is at 0 K, for perfectly ordered crystals, without zero-point energy, spin–orbit coupling or a Hubbard U. VASP gives the energies, forces and stresses, and our own optimiser moves the atoms and the cell, with the stress corrected for the finite cutoff.", "caveats": ["Spin–orbit coupling, which is left out, may narrow or close this gap. In our tests on 266 insulators with bismuth, pooled over methods from PBE and r²SCAN to hybrids and G₀W₀, it took 0.45 eV off the gap in the median, and up to 1.7."]}, "structure": {"cell": {"a": 8.749, "b": 4.233, "c": 10.678}, "sites": [["Bi", "4c", 0.1301, 0.25, 0.1281], ["Se", "4c", 0.329, 0.25, 0.4488], ["I", "4c", 0.016, 0.25, 0.6725]], "relaxed_in": "rev-vdW-DF2", "starting_structure": "a measured one from the Crystallography Open Database", "before_relaxation": {"space_group": "Pnma", "cell": {"a": 8.697, "b": 4.221, "c": 10.574}, "sites": [["Bi", "4c", 0.1285, 0.25, 0.1275], ["Se", "4c", 0.3306, 0.25, 0.4485], ["I", "4c", 0.0149, 0.25, 0.6718]]}}, "values": {"volume_Å3_per_atom": 32.95, "density_g_per_cm3": 6.97, "formation_energy_eV_per_atom": -0.422, "band_gap_eV": 1.39, "least_direct_gap_eV": 1.41, "magnetic_order": "none"}, "measured": ["Measured at an unlisted temperature: a = 8.697 Å, b = 4.221 Å and c = 10.574 Å (Braun and DiSalvo, Acta Crystallographica C, 2000; COD 2010577). The relaxed volume is 1.9% larger. In the measured cell, the relaxed fractional coordinates put every atom within 0.02 Å of its measured place."], "notes_on_the_results": {"notes": ["Relaxed BiSeI: space group Pnma, 12 atoms in the primitive cell, 32.95 Å³ per atom, 6.97 g/cm³", "Neighbours: Bi has 3 Se (1 at 2.76 and 2 at 2.88 Å) and 4 I (2 at 3.26 and 2 at 3.78 Å) [1 more Se at 3.84 Å]. Se has 3 Bi (1 at 2.76 and 2 at 2.88 Å). I has 4 Bi (2 at 3.26 and 2 at 3.78 Å, the nearest two 81° apart).", "The strongest bonds, judged by their lengths, form chains, and the shortest contact between those is Se–I at 3.63 Å.", "Formation energy: −0.422 eV per atom, from rhombohedral Bi (space group R-3m), trigonal Se (space group P3_121) and solid I₂ (space group Cmce).", "Magnetism: no moments survive from a start with parallel spins.", "Band gap (rev-vdW-DF2): 1.39 eV, indirect, from a point near k = (0.01, 0, 0.43) to a point near k = (0.31, 0, 0.39). At their nearest, the two edges' k-points lie 0.22 Å⁻¹ apart. The least direct gap is 1.41 eV, at a point near k = (0.29, 0, 0.36). Spin–orbit coupling, which is left out, may narrow or close this gap. In our tests on 266 insulators with bismuth, pooled over methods from PBE and r²SCAN to hybrids and G₀W₀, it took 0.45 eV off the gap in the median, and up to 1.7. Here k is in the reciprocal axes of the conventional cell."]}, "run_times": {"this_calculation": ["VASP, rev-vdW-DF2 single point (12 atoms, 12 k-points, spin-polarised, light settings): 3.2 min on 16 vCPUs (AMD EPYC).", "The learned potential PET-OMat, finite-difference Hessian to precondition DFT's relaxation, 2 runs (12 atoms): 8 to 9 s each on 4 vCPUs (AMD EPYC).", "VASP, rev-vdW-DF2 relaxation, 2 runs (12 atoms): 3.3 min (60 k-points, 3 steps) and 6.8 min (12 k-points, 7 steps) on 16 vCPUs (AMD EPYC).", "VASP, rev-vdW-DF2 single point with band energies (12 atoms, 36 k-points, bands at 171 k-points): 4.3 min on 16 vCPUs (AMD EPYC).", "Together these used 4.7 vCPU-hours."]}}